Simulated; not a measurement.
{"step": "SiIN(C(CH3)(NCH(CH3)2))(CH(CH3)2)* → iPr-amd* + SiI*", "abbreviations": {"iPr-amd": "N,N'-diisopropylacetamidinate, C8H17N2"}, "face": "CoSi₂(111)", "about": "Part of a network of reactions for the thermal atomic layer deposition of CoSi2 on itself. The slab was cut from the crystal at rev-vdW-DF2's lattice (a = 5.349 Å), and is 10.7 Å thick, with its lowest 50% of atoms held and Si outermost. In rev-vdW-DF2 it had the lowest surface energy of 18 endings of 9 low-index faces that aren't polar, each in its smallest cell, at chemical potentials midway between those of the film's equilibria with its two neighbouring solids. In rev-vdW-DF2's tests of this slab with Cl, CO and an adatom, a finer k-mesh than the energies' moved an energy of adsorption by up to 0.02 eV (1.6%), a wider cell (where the site was the same) by 0.01 eV (1.2%), and more held layers by 0.09 eV (7.5%), where the percentages are of those energies' mean size.", "method": "Plane-wave PAW DFT in our DFT code. rev-vdW-DF2 made the structures and vibrations, from starts that learned potentials proposed, and r²SCAN+rVV10, optB88-vdW and RPBE are single points on those structures. optB88-vdW is close kin to rev-vdW-DF2, so their agreement shows little, and RPBE has no dispersion, so it binds large fragments too weakly. A star marks what is adsorbed. Each fragment is alone in its cell on a clean face, where a film that grows is crowded and rough. Energies are electronic, with no zero-point energy unless they say so. The slab is Co48Si96, with its lowest 72 atoms held, in a cell of 1.49 nm² by 30 Å, with a dipole correction. Its k-mesh is 2×2 shifted for structures and 3×3 shifted for energies, which are extrapolated from a Gaussian smearing of 0.2 eV. Each energy had a search for lower electronic states. rev-vdW-DF2's also tested for a magnet, and the other methods have spin only where it found one. Wavenumbers are with the slab held still, so by the reduced mass the stretch of a bond to one of its atoms is too low, by up to about half where that atom is much the lighter. Reactants and products are each at their lowest found, and apart, from runs that aren't among those timed here. Atoms count as bonded within 1.22 times the sum of their covalent radii plus 0.1 Å, and hollows of different stacking aren't told apart.", "search": "The learned potential PET-MAD began 18 scans and 40 guesses with the bonds half made, and refined the lowest, which it also tried at 24 other places. Another learned potential climbed from 32 copies of the lowest tops. DFT tried 3 of the lowest paths, and a lower one may exist. Moves between sites and conformers are taken to be faster than the step. One calculator jumped between all these structures, which is the likely cause of any warning on its trajectory's energy.", "known_errors": ["Against 15 barriers of small molecules on Ru, Rh, Ir and NiAl, derived from measurements (three are those of functionals that match molecular beams, one of them RPBE), the mean absolute error was 0.41 eV (46% of the mean size) in rev-vdW-DF2, 0.50 (55%) in r²SCAN+rVV10, 0.35 (39%) in optB88-vdW and 0.16 (18%) in RPBE. On average rev-vdW-DF2 put the 7 from the gas 0.56 eV (77%) too low, the 5 splittings on the surface 0.29 eV (31%) too low and the 3 recombinations 0.28 eV (22%) too high. In rev-vdW-DF2, 29 differences between them of over 0.2 eV (0.87 on average) were 58% off, and 86% had the right sign. So rev-vdW-DF2 missed our pass mark (0.2 eV and 25%, with differences under 50% off and 85% right in sign). RPBE met it. Trends between faces are barely tested. No measured case had a halogen, a precursor or a large ligand, or was on Mo or a silicide.", "A random 162 steps were searched again on PET-MAD alone, about three times as hard and from another seed. In rev-vdW-DF2 its top was over 0.1 eV lower (about 14% of a typical barrier) in 24, and that much higher in 11. Only 10 of the lower ones were converged saddles that lead to the products, and those were at most 0.5 eV lower.", "As a test of the program alone, VASP made r²SCAN+rVV10 single points on the same structures for 1099 steps of smaller fragments without spin. Its barriers differed from our DFT code's by a mean 0.004 eV (0.6% of their mean size), and by at most 0.03."], "outcome": "The top is a saddle that was converged on DFT's forces, with a negative curvature along its mode. DFT relaxations from its two sides gave the structures before and after it. Those could stop at 0.05 eV/Å, so either may be a shelf and no true minimum.", "top_above_the_reactants_eV": {"rev-vdW-DF2": 1.24, "r²SCAN+rVV10": 1.4, "optB88-vdW": 1.25, "RPBE": 1.41, "range": "0.17 eV, 13% of their mean size (0.16 eV without RPBE)"}, "reaction_energy_eV": {"rev-vdW-DF2": 0.06, "r²SCAN+rVV10": -0.3, "optB88-vdW": 0.27, "RPBE": 0.07, "range": "0.57 eV, 326% of their mean size (0.57 eV without RPBE)", "signs": "differ"}, "rates": {"about": "By transition-state theory, at kT/h over the highest in free energy of the top and the two sides, with no tunnelling, diffusion or count of equivalent paths. Where two fragments meet, a constant is per site, and is to be multiplied by both coverages. The adsorbate's atoms vibrate harmonically on a rigid slab, with imaginary modes and those under 50 cm⁻¹ raised to that, which understates the entropy of what is loosely bound.", "°C": [200, 300, 400], "forward": {"rev-vdW-DF2_zero_point_change_to_the_top_eV": -0.05, "rev-vdW-DF2_prefactor_over_the_top_at_300_°C_per_s": "3.2e+12", "log10_rate_constant_per_s": {"rev-vdW-DF2": [-0.2, 2.0, 3.6], "r²SCAN+rVV10": [-1.8, 0.7, 2.5], "optB88-vdW": [-0.3, 2.0, 3.6], "RPBE": [-2.0, 0.5, 2.3], "range": [1.8, 1.5, 1.3], "range_without_RPBE": [1.6, 1.3, 1.1]}}, "backward": {"rev-vdW-DF2_zero_point_change_to_the_top_eV": -0.02, "rev-vdW-DF2_prefactor_over_the_top_at_300_°C_per_s": "8.1e+12", "log10_rate_constant_per_s": {"rev-vdW-DF2": [0.5, 2.7, 4.2], "r²SCAN+rVV10": [-4.9, -1.8, 0.4], "optB88-vdW": [2.7, 4.5, 5.8], "RPBE": [-1.2, 1.3, 3.0], "range": [7.6, 6.3, 5.4], "range_without_RPBE": [7.6, 6.3, 5.4]}}}, "in_rev-vdW-DF2": {"apart": {"SiIN(C(CH3)(NCH(CH3)2))(CH(CH3)2)*": "N to 1 Si; Si to 1 Co and 2 Si", "iPr-amd*": "N to 1 Si; N to 1 Co and 1 Si", "SiI*": "Si to 3 Co and 4 Si"}, "along_the_path": {"before": {"eV_against_the_top_on_the_structures_mesh": -0.68, "parting_N17–Si18_Å": 1.79, "bonded": "N to 1 Si; Si to 1 Co and 2 Si"}, "top": {"eV_against_the_top_on_the_structures_mesh": 0.0, "parting_N17–Si18_Å": 2.43, "bonded": "N to 1 Si (×2); Si to 1 Co and 2 Si"}, "after": {"eV_against_the_top_on_the_structures_mesh": -0.42, "parting_N17–Si18_Å": 3.27, "bonded": "N to 1 Si; N to 1 Co and 1 Si; Si to 1 Co and 2 Si; I to 1 Si"}}, "at_the_top": {"bonds_to_the_slab_Å": {"N6–Si(s)": [1.9], "N17–Si(s)": [1.95], "Si18–Co(s)": [2.16], "Si18–Si(s)": [2.38, 2.78]}, "own_bonds_Å": {"C1–C5": 1.51, "C5–N6": 1.32, "N6–C7": 1.51, "C7–C9": 1.53, "C7–C13": 1.53, "C5–N17": 1.4, "Si18–I19": 2.52, "N17–C20": 1.53, "C20–C22": 1.53, "C20–C26": 1.52}, "bader_charge_e": -0.66, "bader_charges_e": {"C1": 0.02, "C5": 0.93, "N6": -1.34, "C7": 0.28, "C9": 0.02, "C13": 0.02, "N17": -1.29, "Si18": 0.59, "I19": -0.4, "C20": 0.25, "C22": 0.02, "C26": 0.02}, "work_function_eV": {"clean": 5.15, "with_it": 3.98}, "d_band_centre_of_the_bonded_atoms_when_clean_eV": -1.25, "largest_move_of_a_slab_atom_Å": 0.22, "wavenumbers_cm-1": "106i 23 32 49 75 77 90 101 120 131 157 167 182 202 212 220 224 242 252 263 276 323 346 385 390 418 422 432 475 543 548 695 737 791 864 888 904 907 931 936 951 992 1006 1091 1101 1117 1123 1145 1150 1216 1282 1289 1346 1349 1354 1358 1370 1375 1396 1417 1420 1421 1429 1435 1439 1446 1449 1454 1458 1492 2833 2884 2940 2943 2943 2946 2984 3003 3006 3007 3009 3016 3016 3019 3029 3045 3111", "structure_Å": "C1 0.00 0.00 4.01; H2 -0.71 0.83 4.13; H3 -0.36 -0.85 4.61; H4 0.95 0.35 4.41; C5 0.12 -0.33 2.54; N6 -0.90 -0.88 1.90; C7 -2.18 -1.27 2.59; H8 -2.83 -1.53 1.73; C9 -2.92 -0.16 3.34; H10 -2.62 -0.06 4.39; H11 -3.99 -0.41 3.33; H12 -2.81 0.80 2.83; C13 -2.03 -2.58 3.37; H14 -1.45 -2.46 4.30; H15 -1.55 -3.34 2.74; H16 -3.03 -2.94 3.65; N17 1.33 0.08 1.95; Si18 0.53 2.33 1.50; I19 1.01 3.77 3.51; C20 2.60 -0.37 2.68; H21 3.26 -0.63 1.83; C22 2.44 -1.67 3.48; H23 2.04 -1.52 4.49; H24 1.80 -2.39 2.94; H25 3.44 -2.13 3.57; C26 3.33 0.73 3.43; H27 3.50 1.61 2.78; H28 4.32 0.35 3.72; H29 2.82 1.07 4.34; Si(s) -1.12 -1.32 0.07; Si(s) 1.87 0.34 0.10; Co(s) 1.01 2.38 -0.60; Si(s) -1.40 2.33 0.12"}}, "notes": ["Whatever has over nine atoms other than H is in a wider cell than the rest. Each energy is taken against its own cell's clean slab."], "run_times": ["a search for a fragment's poses with the learned potential PET-MAD (173 atoms): 2,699 s on 16 vCPUs (Intel Xeon).", "a search for a step's saddles with the learned potential PET-MAD (173 atoms): 2,628 s on 16 vCPUs (AMD EPYC).", "rev-vdW-DF2 search for a saddle and its ends in our DFT code, with the learned potential PET-MAD choosing the steps, 2 runs (173 atoms): 2,656 to 3,094 s each on 16 vCPUs (Intel Xeon).", "rev-vdW-DF2 relaxation of a slab in our DFT code (144 atoms): 66 s on 16 vCPUs (AMD EPYC).", "rev-vdW-DF2 single point on a slab in our DFT code, with a search for lower electronic states, 3 runs (144 to 173 atoms): 41 to 1,405 s each on 16 vCPUs (AMD EPYC).", "r²SCAN+rVV10 single point on a slab in our DFT code, with a search for lower electronic states, 2 runs (144 to 173 atoms): 256 to 325 s each on 16 vCPUs (AMD EPYC).", "optB88-vdW single point on a slab in our DFT code, with a search for lower electronic states, 2 runs (144 to 173 atoms): 76 to 130 s each on 16 vCPUs (AMD EPYC).", "RPBE single point on a slab in our DFT code, with a search for lower electronic states, 2 runs (144 to 173 atoms): 65 to 118 s each on 16 vCPUs (AMD EPYC, Intel Xeon).", "searches for saddles and their ends with a learned potential, and not DFT (173 atoms): 33 s on one shared H100.", "rev-vdW-DF2 force constants of an adsorbate by finite differences in our DFT code, 5 runs (173 atoms): 954 to 1,571 s each on 16 vCPUs (AMD EPYC)."]}